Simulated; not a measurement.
{"formula": "KLiSe", "space_group": "P4/nmm", "property": "electronic permittivity and Born charges", "method": {"name": "HSE06 perturbation theory, with the ions held, on the structure from r²SCAN", "program": "dft", "known_error": "In our tests of HSE06 on 19 crystals without moments, the electronic permittivity was typically 2% from the measured one, and at worst 35% too low."}, "notes": ["Those differ slightly, which adds to the error of any difference between the runs, and can by itself fail a check.", "The indices and the reflectance, at normal incidence, hold well below the gap and above the vibrations, and the polarisability is by Clausius and Mossotti's relation. A single permittivity is a mean over directions, and the single index and the reflectance follow from the mean electronic permittivity. The principal indices are listed lowest first, and the birefringence is their spread.", "Tensors have x along a and y in the plane of a and b, and a Born tensor is that of the atom at its site's listed position, with a row for each direction of the field.", "The structure's stability wasn't tested in HSE06.", "The remaining notes are on the crystal's structure and ground state.", "The gap in r²SCAN is typically 20 to 30% too narrow, by our tests."], "caution": "Some of these results are doubtful; see the notes after them.", "values": {"electronic_permittivity": 3.71, "refractive_index": 1.93, "principal_refractive_indices": [1.896, 1.942, 1.942], "birefringence": 0.046, "reflectance_below_the_gap": 0.1, "electronic_polarisability_Å3_per_formula_unit": 8.29, "electronic_permittivity_tensor": [[3.77, 0, 0], [0, 3.77, 0], [0, 0, 3.59]], "born_charges_e": [{"site": "K", "mean": 1.11, "tensor": [[1.06, 0, 0], [0, 1.06, 0], [0, 0, 1.21]]}, {"site": "Li", "mean": 0.9, "tensor": [[1.04, 0, 0], [0, 1.04, 0], [0, 0, 0.63]]}, {"site": "Se", "mean": -2.01, "tensor": [[-2.1, 0, 0], [0, -2.1, 0], [0, 0, -1.84]]}]}, "structure": {"origin_choice": 2, "cell": {"a": 4.498, "c": 7.227}, "sites": [["K", "2c", 0.25, 0.25, 0.3387], ["Li", "2a", 0.75, 0.25, 0], ["Se", "2c", 0.25, 0.25, 0.8076]], "relaxed_in": "r²SCAN", "starting_structure": "a measured one from the Crystallography Open Database"}, "ground_state": {"method": "r²SCAN", "program": "dft", "energy_above_hull_meV_per_atom": 0, "magnetic_order": "none"}, "notes_on_the_results": {"notes": ["The field's k-mesh was a little too coarse. So HSE06's response is corrected by two thirds of the change that r²SCAN shows from that mesh to a converged one, since HSE06's electronic permittivity changed by about that share in our tests. Uncorrected, the mean electronic permittivity is 3.70.", "The remaining notes are on the crystal's structure and ground state.", "Learned potentials relaxed some other structures of this formula and put them higher, and DFT didn't calculate them, so one may still be lower."]}, "run_times": {"this_property": ["HSE06 single point (6 atoms, 16 k-points): 6 s on 16 vCPUs (AMD EPYC).", "HSE06 DFPT permittivity and Born charges with their ground state, 2 runs (6 atoms): 91 s (16 k-points) and 4.0 min (64 k-points) on 16 vCPUs (AMD EPYC).", "r²SCAN DFPT permittivity and Born charges with their ground state (6 atoms, 64 k-points): 40 s on 4 vCPUs (AMD EPYC).", "r²SCAN DFPT permittivity and Born charges with their ground state (6 atoms, 64 k-points, further k-points of its own for the field's response): 16 s on 4 vCPUs (AMD EPYC).", "Together these used 94 vCPU-minutes."]}}